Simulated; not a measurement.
{"formula": "SrRh", "space_group": "Pnma", "property": "electric field gradients and quadrupole couplings", "method": {"name": "r²SCAN", "program": "dft", "known_error": "In our tests on 74 crystals, none a known magnet or with a U, 83 quadrupole couplings lay typically 10% from the measured ones, but small ones can be far off, and in four salts with nearly degenerate d orbitals Fe's Mössbauer splittings were mostly 1.6 to 3 times too large."}, "notes": ["The gradients are for atoms at rest. Vzz is the tensor's principal value of largest size. A coupling is the size of eQVzz/h, for the isotope's tabulated quadrupole moment Q (Stone, IAEA, INDC(NDS)-0833, 2021).", "The gradients are those of the magnetic state, whose order, uneven filling of the orbitals or slight distortion can give a site a gradient or an asymmetry that the structure's symmetry forbids. Where it makes a site's atoms differ, the largest is given. An NQR line leaves out the hyperfine field of that order, which would split it."], "caution": "Some of these results are doubtful; see the notes after them.", "structure": {"cell": {"a": 8.5, "b": 4.511, "c": 5.717}, "sites": [["Sr", "4c", 0.1797, 0.25, 0.0913], ["Rh", "4c", 0.0218, 0.25, 0.5698]], "relaxed_in": "r²SCAN", "starting_structure": "a calculated one, made by putting other elements into a structure from the Materials Project or the Crystallography Open Database and relaxing it with the learned potential PET-OMat"}, "values": {"sites": {"Sr": {"Vzz_1e21_V_per_m2": -4.95, "asymmetry": 0.12, "Vzz_axis": "at 20° to its shortest bond (to Rh)", "isotope": "87Sr", "quadrupole_coupling_size_MHz": 36.5, "highest_NQR_line_MHz": 6.07}, "Rh": {"Vzz_1e21_V_per_m2": 6.76, "asymmetry": 0.54}}}, "ground_state": {"method": "r²SCAN", "program": "dft", "energy_above_hull_meV_per_atom": 2, "magnetic_order": "antiferromagnetic", "kind_of_order_is_decided_in_this_method": false}, "notes_on_the_results": {"notes": ["Among the atoms of Sr, Vzz lies along 2 different directions.", "At Rh, a coarser mesh of k-points may change the gradient by up to a quarter, or by 0.04 × 10²¹ V/m² where it is small.", "The remaining notes are on the crystal's structure and ground state.", "The magnetic order is undecided, since the lowest states are too close to rank with confidence. DFT often gives a metal weak moments that the real one lacks, so this one's may not be real."]}, "run_times": {"this_property": ["r²SCAN single point with electric field gradients, 2 runs (16 atoms, spin-polarised): 78 s (192 k-points) and 2.6 min (432 k-points) on 16 vCPUs (AMD EPYC)."]}}